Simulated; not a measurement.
{"formula": "Ba4SrPu3O12", "space_group": "C2/m", "property": "magnetic ordering temperature, exchange couplings and magnons", "method": {"name": "r²SCAN+U (U = 1 eV on Pu) fit to collinear orders' energies, with a classical Monte Carlo", "program": "The DFT code and UppASD 6.0.2", "known_error": "Our tests had too few crystals with such spins to give its error."}, "notes": ["These values belong to the calculated collinear order, which may well not be the real one, and another order would have others.", "The couplings are from the energies of collinear orders, with the relaxed crystal held. 23 runs were made, in cells of up to 40 atoms. The k-meshes have 16 to 27 points.", "The Curie–Weiss temperature is much rougher than an ordering temperature, and can have the wrong sign where couplings compete.", "With a U the couplings and magnons may still be too strong. Classical spins order too low, which can hide that in the temperature.", "An element's sites are numbered as they come in the structure.", "The remaining notes are on the crystal's structure and ground state.", "The crystal's structure is within 0.1 Å of space group I4/m.", "With spin–orbit coupling a gap in r²SCAN+U is usually too narrow, so it needn't be nearer the real one than the gap without.", "r²SCAN+U can choose the wrong magnetic order, or give one to a crystal that really has none.", "With a U, an order of the f orbitals can distort a crystal far more than it really does."], "caution": "Some of these results are doubtful; see the notes after them.", "values": {"curie_temperature_K": null}, "structure": {"cell": {"a": 12.28, "b": 8.993, "c": 8.691, "beta": 134.87}, "sites": [["Ba", "4e", 0.25, 0.25, 0], ["Ba", "4f", 0.25, 0.25, 0.5], ["Sr", "2a", 0, 0, 0], ["Pu", "2b", 0, 0.5, 0], ["Pu", "2c", 0, 0, 0.5], ["Pu", "2d", 0, 0.5, 0.5], ["O", "4g", 0, 0.2661, 0], ["O", "4h", 0, 0.2505, 0.5], ["O", "4i", 0.0558, 0, 0.3289], ["O", "4i", 0.2428, 0, 0.7994], ["O", "4i", 0.2741, 0, 0.2162], ["O", "4i", 0.4391, 0, 0.6814]], "relaxed_in": "r²SCAN+U (U = 1 eV on Pu)", "starting_structure": "a calculated one from the Alexandria database"}, "ground_state": {"method": "r²SCAN+U", "program": "dft", "energy_above_hull_meV_per_atom": 3, "magnetic_order": "ferrimagnetic"}, "notes_on_the_results": {"notes": ["Because of the f moments of Pu, none of the figures below is given as a value.", "They are fitted to E = −Σ J e·e over pairs of unit vectors, so a positive J favours parallel spins. There are 16 couplings, out to 8.7 Å, which take in those of longer bonds. Of the couplings, 6 are too small to tell from none, and taken as none. The fit has no separate term for 3 bonds within that reach, the shortest at 8.70 Å, so their couplings are either missing or taken in by others. The fit misses the energies by 0.02 meV per spin, where those energies span 13 meV per spin. The spins are Pu1 4.0, Pu3 3.0 and Pu2 3.0 μB, by the orders' net moments. Spin–orbit coupling is left out, and the functional describes the f moments of Pu badly, so what follows may be far from the truth. One of the orders lies 2.2 meV per spin below the calculated order.", "The chief couplings in meV, each with the first atom's number of such neighbours and how their spins lie: Pu1–Pu3 −3.30 (2 at 4.35 Å, opposed), +0.02 (4 at 6.26 Å, opposed); Pu1–Pu2 +0.18 (2 at 4.35 Å, parallel), +0.03 (4 at 6.25 Å, parallel); Pu3–Pu2 −4.27 (2 at 4.50 Å, opposed), −0.06 (2 at 6.14 Å, opposed), −0.03 (2 at 6.16 Å, opposed); Pu1–Pu1 −6.27 (2 at 8.69 Å, parallel); Pu3–Pu3 −0.41 (2 at 8.69 Å, parallel); Pu2–Pu2 −0.31 (2 at 8.69 Å, parallel).", "All of one atom's couplings add up to: Pu1 −5.50, Pu3 +14.5, Pu2 +8.60 meV. In such a sum each counts as positive where it favours this order. In the model, parallel spins lie 10 meV per spin above this order, with the structure held.", "Cooled in UppASD, the model ends in a spiral or canted state, 2.6 meV per spin below this order. That gain is 46.9% of the cooled state's energy. In that state the Pu1–Pu3 pairs at 4.35 Å that are opposed in this order have a mean cosine of −0.30, and the Pu1–Pu1 pairs at 8.69 Å that are parallel in this order have a mean cosine of −0.83.", "In a classical Monte Carlo (UppASD) the cooled state orders at 13 K, against 49 K in mean field. That state isn't the collinear order that was calculated. In one direction its order has next to no stiffness, since its layers or chains are hardly coupled or since couplings cancel, and a lone layer or chain of such spins never quite orders. So the Monte Carlo's figure is only an estimate: the temperature at which the order spreads across the finite sample that was simulated, or across one of its layers. Whether and where the real crystal orders would depend on its anisotropy and on quantum fluctuations, which are left out. The Curie–Weiss temperature is −59 K for these classical spins. In a ferrimagnet the Curie–Weiss temperature describes only the susceptibility far above the transition, and says little about the transition itself.", "With the same couplings, quantum spins that all had one S would have mean-field and Curie–Weiss temperatures (S + 1)/S times as large as these classical ones. But the model's moments differ in size, and if the real spins do too, no such factor holds.", "The remaining notes are on the crystal's structure and ground state.", "The crystal's relaxation moved far from the starting structure.", "The crystal's relaxation began in space group Im-3m with 20 atoms in the primitive cell, and didn't keep that symmetry.", "The ground state's moments on plutonium are the spins alone, without the orbital moments that spin–orbit coupling brings. The real moments on plutonium, and their order, may be quite different, or they may vanish."]}, "run_times": {"this_property": ["r²SCAN+U single point, 23 runs (spin-polarised): from 39 s to 17 min (both of those: 40 atoms, 16 k-points) on 16 vCPUs, summing to 3.0 h.", "UppASD, classical Heisenberg Monte Carlo temperature scan with the model's ground state (3 spins and 21 couplings per cell, supercells of some thousands of spins): 31 s on 16 vCPUs (Intel Xeon).", "Together these used 48 vCPU-hours."]}}